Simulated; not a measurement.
{"formula": "MgBeSi2P4", "space_group": "I-4", "property": "spin–orbit splittings at the band edges", "method": {"name": "r²SCAN with spin–orbit coupling", "program": "dft", "known_error": "In our tests on 11 semiconductors with no atom heavier than tellurium, r²SCAN's split-off energies were typically 5% under the measured ones (in Carrier and Wei, arXiv:cond-mat/0403409), while its gaps are usually too narrow, and its spin splittings have had only one test against measurement (Sakano et al., arXiv:1205.3005)."}, "notes": ["The bands, and so the gap, were made self-consistent with spin–orbit coupling, with no atom moved.", "The remaining notes are on the crystal's structure and ground state.", "The gap in r²SCAN is typically 20 to 30% too narrow, by our tests."], "values": {"r²SCAN_gap_without_the_coupling_eV": 1.57, "r²SCAN_gap_with_the_coupling_eV": 1.56, "valence_top_at": "Γ", "conduction_bottom_at": "Γ", "valence_split_off_energy_eV": 0.056, "valence_spin_splitting_meV": 0, "valence_spin_splitting_coefficient_α_eV_Å": "under 0.05", "conduction_spin_splitting_meV": 0, "conduction_spin_splitting_coefficient_α_eV_Å": "under 0.05"}, "structure": {"cell": {"a": 5.368, "c": 10.417}, "sites": [["Mg", "2a", 0, 0, 0], ["Be", "2c", 0, 0.5, 0.25], ["Si", "2b", 0, 0, 0.5], ["Si", "2d", 0, 0.5, 0.75], ["P", "8g", 0.2288, 0.2354, 0.3657]], "relaxed_in": "r²SCAN", "starting_structure": "a calculated one from the Open Quantum Materials Database"}, "ground_state": {"method": "r²SCAN", "program": "dft", "energy_above_hull_meV_per_atom": 54, "magnetic_order": "none"}, "notes_on_the_results": {"notes": ["Without the coupling, the valence edge at Γ has three levels within 48 meV. With it, the second pair of levels there lies 22 meV lower than the first, and the third 82 meV lower. That fits one threefold level which the crystal field has split, with a split-off energy of 56 meV, though the levels' orbitals weren't examined.", "Without the coupling, the conduction edge isn't a threefold level that lies clear of the other bands, so it gets no split-off energy.", "Spins at the valence edge: the band's two branches lie within 1 meV of each other. Near Γ they have no splitting that is linear in k, or one with a coefficient under 0.05 eV Å.", "Spins at the conduction edge: the band's two branches lie within 1 meV of each other. Near Γ they have no splitting that is linear in k, or one with a coefficient under 0.05 eV Å."]}, "run_times": {"this_property": ["r²SCAN+SOC single point with band energies (8 atoms, 75 k-points, with a search for the band edges over many further k-points): 12 s on 16 vCPUs (AMD EPYC)."]}}